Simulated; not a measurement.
{"formula": "SrY2F8", "space_group": "C2/m", "property": "phonon spectrum", "method": {"name": "harmonic phonons by finite displacements in r²SCAN", "program": "Our DFT code for the forces and phonopy 4.13 for the interpolation, with our own scripts for the force constants and sums", "known_error": "In our tests of r²SCAN, 11 of 136 crystals with a measured structure had an imaginary mode, and in 7 crystals whose lowest mode was at 20i to 73i cm⁻¹, VASP's lay within 9 cm⁻¹ of it."}, "notes": ["The force constants are from frozen waves at 9 distinct wavevectors, on a superlattice that is at least 13 Å across.", "The LO–TO splitting is from Born charges and ε∞ found by perturbation theory in our DFT code with r²SCAN.", "The optical frequencies at Γ are without the shift of the longitudinal modes.", "The zone's boundary is listed only where a wave doubles the cell.", "The dispersion's lines are in the reciprocal axes of the conventional cell, and run from Γ up to the wave that doubles the primitive cell. A point with * is interpolated, which is least sure for the lowest branches, and can make a real mode imaginary. At ζ = 0 the longitudinal modes have their shift for that direction.", "A negative frequency is an imaginary one.", "Wavevectors q are in the reciprocal axes of the conventional cell. After ≡ comes the shortest equivalent one.", "The remaining notes are on the crystal's structure and ground state.", "The gap of a halide in r²SCAN is typically 25 to 35% too narrow, by our tests."], "caution": "Some of these results are doubtful; see the notes after them.", "structure": {"cell": {"a": 6.891, "b": 10.237, "c": 4.203, "beta": 101.83}, "sites": [["Sr", "2a", 0, 0, 0], ["Y", "4h", 0, 0.3219, 0.5], ["F", "4g", 0, 0.2472, 0], ["F", "4i", 0.3794, 0, 0.2063], ["F", "8j", 0.1887, 0.1354, 0.5723]], "relaxed_in": "r²SCAN", "starting_structure": "a calculated one, made by putting other elements into a structure from the Materials Project or the Crystallography Open Database and relaxing it with the learned potential PET-OMat"}, "values": {"has_imaginary_modes": true, "most_imaginary_frequency_cm-1": -50, "most_imaginary_at": "q = (1, 0, 1/2) ≡ (0, 1, 1/2)", "highest_frequency_cm-1": 521, "optical_frequencies_at_gamma_cm-1": [14, 100, 108, 121, 152, 154, 172, 194, 195, 200, 216, 246, 248, 263, 266, 272, 281, 291, 291, 309, 311, 337, 342, 348, 362, 376, 419, 420, 422, 458], "highest_longitudinal_frequency_at_gamma_cm-1": 521, "frequencies_at_zone_boundary_cm-1": {"q = (1, 0, 1/2) ≡ (0, 1, 1/2)": [-50, 71, 83, 103, 104, 114, 128, 160, 162, 169, 178, 198, 203, 215, 228, 234, 270, 289, 292, 298, 303, 326, 328, 336, 338, 347, 348, 358, 374, 388, 408, 476, 501], "q = (1, 0, 0) ≡ (0, 1, 0)": [12, 50, 58, 65, 96, 115, 123, 157, 164, 175, 178, 195, 196, 200, 221, 227, 247, 273, 279, 292, 297, 310, 328, 331, 336, 345, 377, 382, 419, 420, 441, 445, 468], "q = (1/2, 1/2, 0)": [16, 70, 75, 96, 96, 117, 128, 136, 147, 167, 176, 200, 207, 217, 243, 245, 254, 265, 282, 283, 295, 300, 315, 321, 352, 366, 376, 382, 400, 422, 425, 450, 475], "q = (0, 0, 1/2)": [39, 68, 69, 86, 105, 105, 148, 164, 173, 182, 199, 202, 227, 238, 238, 249, 252, 258, 275, 276, 283, 292, 317, 330, 333, 358, 367, 373, 374, 394, 412, 480, 496], "q = (1/2, 1/2, 1/2)": [47, 73, 79, 86, 104, 121, 144, 157, 164, 179, 182, 200, 203, 226, 233, 242, 254, 281, 283, 291, 300, 300, 328, 332, 336, 363, 368, 373, 380, 386, 390, 491, 492]}, "dispersion_cm-1": {"(ζ, 0, 0)": {"ζ = 0": [0, 0, 0, 14, 100, 108, 139, 152, 163, 172, 195, 200, 213, 216, 248, 251, 266, 269, 272, 281, 291, 309, 311, 329, 337, 342, 362, 376, 419, 420, 422, 458, 478], "ζ = 1/2*": [16, 48, 73, 85, 101, 121, 132, 147, 147, 164, 174, 206, 209, 226, 231, 249, 252, 263, 281, 289, 290, 303, 308, 332, 342, 363, 370, 383, 411, 422, 426, 449, 473], "ζ = 1": [12, 50, 58, 65, 96, 115, 123, 157, 164, 175, 178, 195, 196, 200, 221, 227, 247, 273, 279, 292, 297, 310, 328, 331, 336, 345, 377, 382, 419, 420, 441, 445, 468]}, "(0, ζ, 0)": {"ζ = 0": [0, 0, 0, 14, 100, 108, 121, 154, 172, 172, 194, 198, 200, 216, 246, 248, 263, 266, 272, 281, 291, 309, 311, 334, 342, 348, 362, 376, 419, 420, 422, 453, 483], "ζ = 5/12*": [-7, 20, 31, 82, 99, 109, 119, 143, 155, 176, 183, 194, 206, 221, 237, 241, 256, 259, 271, 285, 303, 306, 318, 334, 339, 361, 364, 374, 418, 421, 421, 459, 475], "ζ = 1/2*": [-6, 24, 36, 96, 98, 110, 119, 134, 155, 177, 181, 194, 206, 220, 232, 238, 254, 260, 274, 286, 304, 305, 320, 334, 338, 362, 364, 376, 418, 421, 422, 460, 472], "ζ = 1": [12, 50, 58, 65, 96, 115, 123, 157, 164, 175, 178, 195, 196, 200, 221, 227, 247, 273, 279, 292, 297, 310, 328, 331, 336, 345, 377, 382, 419, 420, 441, 445, 468]}, "(0, 0, ζ)": {"ζ = 0": [0, 0, 0, 72, 100, 108, 133, 152, 159, 172, 195, 199, 200, 216, 248, 255, 266, 272, 281, 285, 291, 309, 311, 326, 337, 342, 353, 362, 376, 419, 422, 458, 516], "ζ = 1/4*": [38, 52, 81, 82, 108, 126, 135, 149, 162, 171, 180, 210, 215, 227, 244, 245, 257, 259, 275, 279, 294, 304, 314, 332, 334, 351, 358, 368, 383, 387, 417, 485, 503], "ζ = 1/2": [39, 68, 69, 86, 105, 105, 148, 164, 173, 182, 199, 202, 227, 238, 238, 249, 252, 258, 275, 276, 283, 292, 317, 330, 333, 358, 367, 373, 374, 394, 412, 480, 496]}}, "density_of_states": {"bin_width_cm-1": 40, "percent_of_modes": [1, 6, 9, 8, 10, 10, 10, 12, 11, 10, 5, 2, 4], "percent_imaginary": 0.2}, "mean_frequency_cm-1": null, "zero_point_energy_meV_per_atom": null, "vibrational_entropy_J_per_K_mol_atoms": null, "isochoric_heat_capacity_J_per_K_mol_atoms": null}, "ground_state": {"method": "r²SCAN", "program": "our DFT code", "energy_above_hull_meV_per_atom": 22, "magnetic_order": "none"}, "notes_on_the_results": {"notes": ["There are imaginary modes at 1 of the 9 wavevectors that were calculated. The lowest calculated mode is 50i cm⁻¹ at q = (1, 0, 1/2) ≡ (0, 1, 1/2). It has 86% of its kinetic energy on F and 14% on Sr. F moves furthest. So the crystal would distort at 0 K, unless zero-point motion prevents it. Heat can make such a structure stable, which harmonic phonons can't show.", "The sums over the modes don't count as values, since they need every mode to be real. With every imaginary mode, which is 0.2% of all, taken as a real one of the same size, the sums over the zone give a mean frequency of 252 cm⁻¹, a zero-point energy of 47.0 meV per atom, and at 298 K an entropy of 25.6 and a heat capacity of 21.7 J/(K·mol of atoms)."]}, "run_times": {"this_property": ["Our DFT code, r²SCAN single point, 23 runs (11 atoms, 128 k-points): 9 to 19 s each on 4 vCPUs (AMD EPYC), summing to 5.2 min.", "Our DFT code, r²SCAN single point, 102 runs: from 8 s (22 atoms, 64 k-points) to 29 s (44 atoms, 32 k-points) on 16 vCPUs (AMD EPYC), summing to 26 min.", "Our DFT code, r²SCAN DFPT permittivity and Born charges with their ground state (11 atoms, 80 k-points, further k-points of its own for the field's response): 8 s on 16 vCPUs (AMD EPYC).", "phonopy, phonon spectrum and thermal properties from given force constants (11 atoms): 4 s on 4 vCPUs (AMD EPYC).", "phonopy, phonon density of states from given force constants (11 atoms): 3 s on 4 vCPUs (AMD EPYC).", "phonopy, phonon dispersion from given force constants (11 atoms): 2 s on 4 vCPUs (AMD EPYC).", "Together these used 7.4 vCPU-hours."]}}